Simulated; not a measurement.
{"formula": "NaMn2Sb3O6", "space_group": "C2/m", "property": "band gap", "method": {"name": "HSE06, without phonons or spin–orbit coupling", "program": "dft", "known_error": "In our tests HSE06 left no gap in two magnets that are measured to have one of about 1 eV or more."}, "notes": ["The calculation keeps the crystal's symmetry, so it could miss a gap that needs orbitals or charges to order, or atoms to pair.", "The remaining notes are on the crystal's structure and ground state.", "r²SCAN+U can choose the wrong magnetic order, or give one to a crystal that really has none."], "caution": "The crystal's structure or ground state is in some doubt; see the notes after the results.", "values": {"band_gap_eV": 0.0, "sizes_of_the_largest_moments_within_atomic_spheres_μB": {"Mn": 4.21}}, "structure": {"cell": {"a": 5.871, "b": 9.777, "c": 6.36, "beta": 110.96}, "sites": [["Na", "2a", 0, 0, 0], ["Mn", "4h", 0, 0.3411, 0.5], ["Sb", "2c", 0, 0, 0.5], ["Sb", "4g", 0, 0.2987, 0], ["O", "4i", 0.3999, 0, 0.6847], ["O", "8j", 0.1015, 0.1721, 0.292]], "relaxed_in": "r²SCAN+U (U = 1.7 eV on Mn)", "starting_structure": "a calculated one from the Open Quantum Materials Database"}, "ground_state": {"method": "r²SCAN+U", "program": "dft", "energy_above_hull_meV_per_atom": 340, "band_gap_eV": 0.0, "band_gap_with_spin_orbit_eV": 0.0, "magnetic_order": "antiferromagnetic"}, "notes_on_the_results": {"notes": ["The valence and conduction bands overlap, by at least 0.09 eV.", "The remaining notes are on the crystal's structure and ground state.", "The crystal comes out as a metal with its U, which suits insulators: a U favours moments, and an order of charges or orbitals that would open a gap can be missed."]}, "run_times": {"this_property": ["HSE06 single point with band energies (24 atoms, 50 k-points, bands at 7 k-points, spin-polarised): 5.5 min on 16 vCPUs (Intel Xeon).", "HSE06 single point with band energies (24 atoms, 50 k-points, bands at 7 k-points, spin-polarised): 38 s on 32 vCPUs (AMD EPYC).", "PBEsol+U single point, 2 runs (24 atoms, 12 k-points, spin-polarised): 5 s each on 4 vCPUs (AMD EPYC).", "PBEsol+U search for the lowest filling of the orbitals (24 atoms, 12 k-points, spin-polarised, light settings): 5 s on 4 vCPUs (AMD EPYC).", "Together these used 1.8 vCPU-hours."]}}